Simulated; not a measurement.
{"formula": "KAuZrTe2Se", "space_group": "P2_1/m", "property": "Bader charges", "method": {"name": "r²SCAN+rVV10, with Bader's analysis of the density", "program": "our DFT code", "known_error": "In our tests on over 100 crystals, our DFT code's and VASP's mean charges of an element differed by 0.01 e in the median, and by about 0.3 e at most, in perchlorates, where our DFT code's match a calculation with all the electrons."}, "notes": ["Sites are numbered by element in the order of the structure's list, and are given only where an element's atoms differ by 0.05 e or more.", "A Bader charge is not an oxidation state: in a salt it's usually smaller, and in an alloy it also counts how the atoms share the space.", "Our own script averages the atoms' charges, and gives any maximum of the density on a bond between two like atoms of a non-metal or metalloid to those atoms.", "The values leave out spin–orbit coupling.", "The remaining notes are on the crystal's structure and ground state.", "The ground state's two gaps alone don't show whether spin–orbit coupling has inverted the bands.", "Without spin–orbit coupling, a narrow gap in r²SCAN+rVV10 of a compound of Sb, Te, Hg or Tl can be too wide as well as too narrow."], "structure": {"cell": {"a": 8.508, "b": 4.088, "c": 10.648, "beta": 110.94}, "sites": [["K", "2e", 0.2226, 0.25, 0.271], ["Au", "2e", 0.0854, 0.25, 0.6002], ["Zr", "2e", 0.7009, 0.25, 0.1776], ["Te", "2e", 0.5686, 0.25, 0.8764], ["Te", "2e", 0.7172, 0.25, 0.4492], ["Se", "2e", 0.1025, 0.25, 0.8476]], "relaxed_in": "r²SCAN+rVV10", "starting_structure": "a calculated one from the Open Quantum Materials Database"}, "values": {"mean_charges_e": {"K": 0.8, "Au": -0.3, "Zr": 1.88, "Te": -0.74, "Se": -0.91}, "charges_of_unlike_sites_e": {"Te1": -1.02, "Te2": -0.45}, "mean_basin_volumes_Å3": {"K": 21.3, "Au": 23.1, "Zr": 14.4, "Te": 39.6, "Se": 35.0}}, "ground_state": {"method": "r²SCAN+rVV10", "program": "our DFT code", "energy_above_hull_meV_per_atom": 24, "magnetic_order": "none"}, "run_times": {"this_property": ["Our DFT code, r²SCAN+rVV10 single point with Bader charges (12 atoms, 120 k-points): 8 s on 16 vCPUs (AMD EPYC)."]}}